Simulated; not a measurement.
{"formula": "Ta2V3Mo", "space_group": "R-3m", "property": "plasma frequency and Fermi velocity", "method": {"name": "r²SCAN", "program": "The DFT code and BoltzTraP2 26.3.1", "known_error": "In our tests on 28 metals, its plasma frequencies missed the measured ones by 13% in the median and were mostly too high, most of all in the magnets Fe and FeSn, at 1.7 and 2.6 times the measured."}, "notes": ["BoltzTraP2 interpolated the bands from 231 irreducible k-points. The sums over the Fermi surface are at 300 K, without spin–orbit coupling. The plasma frequency is Drude's, unscreened. All electrons are taken to have one mean free path λ, which isn't calculated. Correlations that make electrons heavier are left out."], "values": {"plasma_frequency_eV": 3.29, "rms_fermi_velocity_1e5_m_per_s": 4.66, "resistivity_times_mean_free_path_1e-16_ohm_m2": 23.4, "lowest_plasma_frequency_eV": 3.05, "highest_plasma_frequency_eV": 3.71, "resistivity_times_mean_free_path_along_best_axis_1e-16_ohm_m2": 19.6, "resistivity_times_mean_free_path_along_worst_axis_1e-16_ohm_m2": 25.8}, "structure": {"cell": {"a": 5.098, "c": 12.331}, "sites": [["Ta", "6c", 0, 0, 0.3756], ["V", "9d", 0.5, 0, 0.5], ["Mo", "3a", 0, 0, 0]], "relaxed_in": "r²SCAN", "starting_structure": "a calculated one from the Alexandria database"}, "ground_state": {"method": "r²SCAN", "program": "dft", "energy_above_hull_meV_per_atom": 0, "magnetic_order": "none"}, "notes_on_the_results": {"notes": ["The plasma frequency is 3.05 eV in the ab plane and 3.71 along c, with a root mean square of 3.29. On their own k-mesh, these sums have 0.29 states per eV and atom at the Fermi level.", "The resistivity times λ is 25.8 × 10⁻¹⁶ Ω m² in the ab plane and 19.6 along c, with a harmonic mean of 23.4."]}, "run_times": {"this_property": ["r²SCAN single point with band energies, 3 runs (6 atoms, 8×8×8 k-mesh): from 14 s (bands at 85 k-points) to 17 s (bands at 320 k-points) on 4 vCPUs (AMD EPYC), summing to 46 s.", "BoltzTraP2, band interpolation and Boltzmann transport, 2 runs (6 atoms, 6 bands): 7 s (231 irreducible k-points) and 8 s (85 irreducible k-points) on 4 vCPUs (AMD EPYC).", "Together these used 4.1 vCPU-minutes."]}}